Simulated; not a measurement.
{"formula": "Cu3GeBr2F6", "space_group": "C2/m", "property": "orbital make-up of the electronic states", "method": {"name": "r²SCAN+U (U = 3 eV on Cu), with Löwdin's projections of the states", "program": "our DFT code", "known_error": "In our tests on eleven compounds of Cr to Ni, VASP's U, which acts on other orbitals than our DFT code's, gave the d states 1 to 9 points more of the valence edge, in one made the lowest empty state another band's, and moved the d states' centre up by up to 0.4 eV and the anion's p down by up to 0.6 in the five where those were compared, while another choice of orbitals often changes a share by 10 to 60% of itself."}, "notes": ["Our DFT code projects the states on free atoms' orbitals, made orthogonal by Löwdin's method, and our own script averages over energy, so counts and shares are approximate.", "A shell's centre is the mean energy of the middle 80% of its filled states, over all its element's atoms, and its marks are the means around their 10% and 90% points. Its count includes its share of the bonds, so a formally empty shell has one too.", "What a shell has below the lowest energy that is counted, as in the 2s bands of N, O and F, is left out, so its count can be short.", "Energies are from the Fermi level, and states are counted down to −12 eV, or −17 for Ge 4s. A shell may have gaps between its marks, so its centre is a mean and needn't be a level. Weight in a distant band can pull a mark far out, and the centre too.", "The U lowers the filled states of the shell that it acts on and raises the empty ones, so these figures depend on its size.", "Densities of states are of both spins, and are converged to about 5%, except beside narrow peaks and in dips. Those at the Fermi level are averaged over about 0.1 eV, so beside a steep edge they take in its tail.", "The rest of the states lies in shells that aren't named, such as most elements' outer s, or in no orbital, as between the atoms. Most metals' empty p shells aren't projected on, so their neighbours' counts and shares take in part of that weight.", "These states are calculated without spin–orbit coupling, which would split Br 4p.", "The remaining notes are on the crystal's structure and ground state.", "r²SCAN+U can choose the wrong magnetic order, or give one to a crystal that really has none."], "caution": "The crystal's structure or ground state is in some doubt; see the notes after the results.", "structure": {"cell": {"a": 12.888, "b": 5.913, "c": 4.769, "beta": 92.82}, "sites": [["Cu", "2a", 0, 0, 0], ["Cu", "4f", 0.25, 0.25, 0.5], ["Ge", "2d", 0, 0.5, 0.5], ["Br", "4i", 0.1854, 0, 0.1525], ["F", "4i", 0.3771, 0, 0.6619], ["F", "8j", 0.0481, 0.2796, 0.7372]], "relaxed_in": "r²SCAN+U (U = 3 eV on Cu)", "starting_structure": "a calculated one from the Alexandria database"}, "values": {"filled_shells": {"Cu 3d": {"electrons_per_atom": 9.7, "centre_eV": -2.24, "lower_mark_eV": -4.5, "upper_mark_eV": -0.9}, "Ge 4s": {"electrons_per_atom": 0.5, "centre_eV": -9.72, "lower_mark_eV": -9.8, "upper_mark_eV": -8.6}, "Ge 4p": {"electrons_per_atom": 0.7, "centre_eV": -6.9, "lower_mark_eV": -7.3, "upper_mark_eV": -4.6}, "Br 4p": {"electrons_per_atom": 5.4, "centre_eV": -3.23, "lower_mark_eV": -5.4, "upper_mark_eV": -1.0}, "F 2p": {"electrons_per_atom": 5.6, "centre_eV": -4.91, "lower_mark_eV": -7.3, "upper_mark_eV": -3.3}}, "states_at_the_fermi_level_per_eV_per_atom": 0.19, "mean_states_per_eV_per_atom_in_ranges_from_the_fermi_level": {"−1.5 to 0 eV": 0.57, "−0.3 to 0 eV": 0.29, "0 to 0.3 eV": 0.27, "0 to 1.5 eV": 0.055}, "shares_at_the_fermi_level_percent": {"Cu 3d": 65, "Br 4p": 24, "F 2p": 6, "the rest": 4}, "states_at_the_fermi_level_per_eV_per_atom_of_its_element": {"Cu 3d": 0.49, "Ge 4s": 0.003, "Ge 4p": 0.004, "Br 4p": 0.27, "F 2p": 0.021}}, "ground_state": {"method": "r²SCAN+U", "program": "our DFT code", "energy_above_hull_meV_per_atom": 85, "magnetic_order": "ferromagnetic"}, "notes_on_the_results": {"notes": ["Within 1.5 eV of the Fermi level the density of states, per eV and atom and averaged over about 0.1 eV, is highest (2.11) at the lower end of that range. Within 1.5 eV of the Fermi level it is lowest (0.000) at the upper end of that range.", "The remaining notes are on the crystal's structure and ground state.", "The electrons with a U may settle in several states, and this is the lowest that a search found in this cell.", "The ground state's Fermi level lies about 0.3 eV below a gap of about 2.2 eV, with 1 hole between them for every 12 atoms.", "The crystal comes out as a metal with its U, which suits insulators: a U favours moments, and an order of charges or orbitals that would open a gap can be missed."]}, "run_times": {"this_property": ["Our DFT code, r²SCAN+U single point with density of states (12 atoms, 392 k-points, 2,016-point k-mesh for the density of states, spin-polarised): 3.4 min on 16 vCPUs (Intel Xeon)."]}}